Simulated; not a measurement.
{"formula": "MgFe2O4", "space_group": "Cmcm", "property": "refractive index and optical absorption", "method": {"name": "r²SCAN+U by independent particles, moved to HSE06's gap, without excitons, local fields, phonons or spin–orbit coupling", "program": "dft", "known_error": "We have no test on magnets, and in our tests on 54 other crystals with direct gaps over 1.2 eV, it missed the refractive index measured below the gap by 3% on average."}, "notes": ["In a magnet one shift for all transitions is crude, and those within an ion's own shell, which colour many such crystals, are missing.", "The onsets share the error of HSE06's gap. In our tests on 44 magnetic insulators of 3d metals, HSE06 missed the measured gap, mostly an edge of absorption, by 0.7 eV on average, and was usually too wide.", "The remaining notes are on the crystal's structure and ground state.", "In our tests on oxides, the gap in r²SCAN with a U missed measured ones by 0.5 eV on average, and was about as often too wide as too narrow.", "r²SCAN+U can choose the wrong magnetic order, or give one to a crystal that really has none."], "values": {"refractive_index_at_long_wavelengths": 2.22, "electronic_permittivity": 4.91, "refractive_index_at_589_nm": 2.33, "refractive_index_at_589_nm_by_polarisation": {"along a": 2.37, "along b": 2.32, "along c": 2.31}, "birefringence_at_long_wavelengths": 0.044, "birefringence_at_589_nm": 0.063, "abbe_number": null, "onset_of_direct_absorption_at_1_per_μm_eV": 3.2, "onset_above_band_gap_eV": 0.53, "onset_of_direct_absorption_at_10_per_μm_eV": 3.33, "direct_absorption_at_589_nm_per_μm": 0, "efficiency_of_an_ideal_solar_cell_0.5_μm_thick_by_direct_absorption_percent": 3.7}, "measured": ["Measured on MgFe2O4 (spinel, Fd-3m): refractive index 2.35 (at 589 nm).", "Measured on MgFe2O4 (magnesioferrite, Fd-3m): refractive index 2.43 (at 671 nm, natural mineral, lithium light).", "Measured on MgFe2O4 (spinel, Fd-3m): refractive index 2.38 (at 589 nm).", "Measured on MgFe2O4 (magnesioferrite, Fd-3m): refractive index 2.39 (at 589 nm).", "Measured on MgFe2O4 (magnesioferrite, Fd-3m): refractive index 2.38 (approximate, artificial)."], "structure": {"cell": {"a": 2.89, "b": 9.626, "c": 9.823}, "sites": [["Mg", "4c", 0, 0.1142, 0.25], ["Fe", "8f", 0, 0.368, 0.0754], ["O", "4a", 0, 0, 0], ["O", "4c", 0, 0.4627, 0.25], ["O", "8f", 0, 0.2735, 0.6158]], "relaxed_in": "r²SCAN+U (U = 2.5 eV on Fe)", "starting_structure": "a calculated one from the Open Quantum Materials Database"}, "ground_state": {"method": "r²SCAN+U", "program": "dft", "energy_above_hull_meV_per_atom": 100, "magnetic_order": "antiferromagnetic"}, "notes_on_the_results": {"notes": ["Every transition is moved up by 0.88 eV, which makes the least direct gap 2.66 eV, as in HSE06. That is also its band gap.", "The transition across r²SCAN+U's least direct gap is forbidden or nearly so: its Kane energy 2|p|²/m is under 0.01 eV. The first transition at that point whose mean Kane energy is 1 eV or more lies 1.58 eV higher.", "Direct absorption that is under 1 per μm, but can still matter in a thick piece, begins at the least direct gap of 2.66 eV.", "Some polarisation reaches 1 per μm at 3.12 eV, and at 3.29 eV all of them do, a spread of 0.17 eV. By axis, it is first reached at 3.12 eV along a, 3.18 eV along b and 3.29 eV along c.", "Up to 10 eV, the mean ε₂, smoothed, has a peak of 8.4 at 5.1 eV.", "The mean index rises by 0.1075 from 656 to 486 nm, for an Abbe number of 12.4, which doesn't count, since the crystal absorbs at or near those wavelengths.", "Sunlight (AM1.5G) offers 4.4 mA/cm² above the band gap of 2.66 eV, of which a film 500 nm thick on a mirror, with no reflection at its front, absorbs 1.7. With only the radiative loss of a perfect absorber with that gap, a film's efficiency would be 3.7%.", "The remaining notes are on the crystal's structure and ground state.", "The crystal lies 100 meV per atom above another structure of this formula, one from the Materials Project in space group P4_122."]}, "run_times": {"this_property": ["HSE06 single point with band energies (28 atoms, 32 k-points, bands at 1 k-point, spin-polarised): 60 s on 16 vCPUs (AMD EPYC).", "r²SCAN+U single point with independent-particle optics, 2 runs (28 atoms, 160 k-points, spin-polarised): 46 s (1 k-point for the optics, 77 empty bands) and 28 min (108 empty bands) on 16 vCPUs (AMD EPYC).", "Together these used 7.8 vCPU-hours."]}}